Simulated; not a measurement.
{"defect": "interstitial Zn", "place": "4.9 Å into the amorphous Al₂O₃ from interface 2, amorphous InGaZnO₄ over amorphous Al₂O₃", "stack": "amorphous Al₂O₃ on amorphous InGaZnO₄", "series": ["interstitial Zn in a stack of amorphous Al₂O₃ on amorphous InGaZnO₄, by its depth at interface 2, amorphous InGaZnO₄ over amorphous Al₂O₃"], "model": "The clean cell has 270 atoms and is 11.0 × 11.0 Å in the plane. It repeats 14 Å of amorphous InGaZnO₄ and 11 Å of amorphous Al₂O₃, with no vacuum. The periodic stack has 14 Å of amorphous InGaZnO₄ and 11 Å of amorphous Al₂O₃, with two abrupt interfaces and no hydrogen. Both glasses were melted and quenched together, with walls to keep their cations from mixing, on the learned potential NEP89, and then annealed on the learned potential PET-MAD, while a restraint kept the layers from polarising along the normal. This one was chosen from 8 that r²SCAN relaxed, by their energies, gaps, built-in fields and odd coordinations. r²SCAN aged it by keeping whichever of 630 local disturbances lowered it, and relaxed its atoms and its period at a fixed area. The disorder of so small a cell leaves a built-in field of about 0.4 V/nm in the amorphous InGaZnO₄, in r²SCAN. It is one model of many possible local structures.", "method": "Plane-wave PAW DFT in our DFT code, with waves that fade out about a cutoff of 510 eV and end at 561, the one k-point (¼, ¼, ¼) and 0.01 eV of Gaussian smearing. The meta-GGA r²SCAN and the screened hybrid HSE06 each relaxed all the atoms, at a fixed lattice. The learned potential PET-MAD, which knows no charge, relaxed 82 starts near this site and proposed 30 forms. Rough neutral single points, and then the relaxed states' orbitals, suggested which charges could be stable with the Fermi level between about 0.1 and 4.2 eV on HSE06's scale below. No charge past ±4 was tried, nor past ±2 in a cell that differs from the clean one only by an O atom or an added H. r²SCAN relaxed the likeliest forms, and some that were built by rule, with the charge +2, +1 or 0. In each charge that it held, it also relaxed any new form among the lowest two that another learned potential found from those forms and 32 or more distortions. That search had two rounds, whose starts and forms are counted together, repeats included. The second had more and other distortions, and handed up to twice as many forms to r²SCAN. HSE06 relaxed the lowest of them and further starts, with the charge +2 or +1. Each charge's lowest state was then solved again, in every functional, with a free spin and a search for lower electronic states. A charge counts only if it stays at the defect. Its periodic images are removed by this study's own solution of Komsa and Pasquarello's model, with a Gaussian charge and a fitted dipole between layers of calculated permittivity, lined up at the far atoms. As a check, HSE06 relaxed each state again in a cell of twice the area, without that search. A layer's band edges are calculated apart, in the same functional on a k-mesh, and lined up by the potential at its inner atoms. They are the bulk material's, and lack a thin layer's confinement, though a monolayer's are those of the lone sheet. A crystal's have r²SCAN's shift from spin–orbit coupling, which nothing else has, and a glass's lie in the tails of its bands. No energy has vibrations or temperature.", "known_errors": "Against 10 measured levels of dangling bonds at Si and SiC under SiO₂, HSE06 was 0.58 eV off on average (28% of the gap). That failed our check, as it did no better between like cases than predicting no change. On Si its +1/0 levels were on average 0.31 eV too low (28%), and its 0/−1 levels 0.13 eV too high (12%). On SiC those of a C adatom over a second-layer C, which may not be the measured centre, were 2.01 eV too high (62%). Against 46 measured levels of main-group defects in bulk crystals, placed in the middle of such stacks' channels, HSE06 gave a value for 43, and was 0.13 eV off on average (7% of the gap). That missed our marks, but beat predicting no change between like cases. Against 24 measured levels of transition metals placed likewise, HSE06 was 0.18 eV off on average (13% of the gap). That passed our check. Against 9 measured levels in insulators, which are less surely assigned, HSE06 gave a value for 7, and was 0.54 eV off on average (8% of the insulator's calculated gap), mostly too low. That missed our marks, but beat predicting no change between like cases. Against 36 measured valence offsets at insulators, HSE06 was 0.73 eV off on average (36% of their size), mostly too low. That missed our marks, but beat predicting no change between like cases. HSE06's isotropic hyperfine couplings were a median of 22% from 9 measured ones. That missed our marks, but beat predicting no change between like cases. This stack's HSE06 barrier for holes from amorphous InGaZnO₄ into amorphous Al₂O₃, as a mean over its interfaces, is 1.21 eV (127%) under one laboratory's measurement, and has the opposite sign, so which side's band edge is the higher is probably wrong here. A 4×4 k-mesh moved r²SCAN's formation energies of seven defects by up to 0.03 eV (about 1%) in a stack on Si that is 12 Å wide, and a Si vacancy's by 0.18 eV (about 5%) in one of 11 Å. The search for forms had one round unless the method says two, and it can miss a lower one, above all in a glass. After one round, a harder search put some charge over 0.1 eV lower in r²SCAN in 18 of 70 random defects, by 0.55 eV on average (19% of those formation energies) and up to 1.3. After two, a third round did so in 8 of 50 others, by 0.47 eV on average (23% of those formation energies) and up to 1.0. A state with fewer than two unpaired electrons had our DFT code's light search for lower electronic states, and its standard one lowered none of 180 such states. In 139 defects, VASP's r²SCAN levels on the same structures differed by 0.02 eV on average (0.8% of the first layer's HSE06 gap).", "notes": ["None of the other charges that were tried gave HSE06 a deep level in that range. This cell can't show a shallow level.", "The defect may have further levels in its own layer's wider gap, since a charge whose orbital lies in the bands of amorphous InGaZnO₄ can't be kept on it here.", "In HSE06 the valence band of amorphous Al₂O₃ reaches into the gap of amorphous InGaZnO₄, to 0.30 eV, so a level or a Fermi level under that lies in that band.", "In the cell of twice the area, the stack rearranged far from the defect in charge +2, so that gives no check."], "conventions": "Edges, levels and orbitals count from each functional's own valence edge of amorphous InGaZnO₄, where that layer comes nearest to the defect. A formation energy has the Fermi level there, and exchanges atoms with hcp Zn. A solid element has its r²SCAN structure, a dense k-mesh, and no spin unless it's Cr, Mn, Fe, Co or Ni. A hybrid's energy for a metal is a doubtful zero, as the program often warned there of an unstable state, and its search lowered Co and Ni by 0.1 to 0.3 eV an atom. Atoms keep their numbers in the clean stack. The near atoms' places count from the defect's centre, with z across the layers. Each is at its periodic image nearest that, so a bond may cross the cell's edge. An IAO charge is an atom's charge in our DFT code's intrinsic atomic orbitals.", "band_edges_eV": {"HSE06": {"amorphous InGaZnO₄": {"valence": 0.0, "conduction": 2.62}, "amorphous Al₂O₃": {"valence": 0.3, "conduction": 5.74}}, "HISS": {"amorphous InGaZnO₄": {"valence": 0.0, "conduction": 3.55}, "amorphous Al₂O₃": {"valence": 0.24, "conduction": 6.75}}, "TASK": {"amorphous InGaZnO₄": {"valence": 0.0, "conduction": 2.47}, "amorphous Al₂O₃": {"valence": 0.21, "conduction": 6.33}}, "r²SCAN": {"amorphous InGaZnO₄": {"valence": 0.0, "conduction": 1.51}, "amorphous Al₂O₃": {"valence": 0.27, "conduction": 4.65}}}, "lowest held charges as the Fermi level rises through the gap of amorphous InGaZnO₄": {"HSE06": ["+2"], "HISS": ["+2"], "TASK": ["+2"], "r²SCAN": ["+2"]}, "charge_states": [{"charge": "+2", "formation_energy_eV": {"HSE06": -6.33, "HISS": -7.62, "r²SCAN": -4.63}, "in_HSE06": {"net_spin_moment_mu_B": 0, "atoms": [{"atom": "Zn271", "bonds_angstrom": {"O251": 1.897, "O212": 1.931, "O107": 1.939, "O220": 2.169}, "bond_angles_degrees": [82.4, 93.2, 97.6, 119.7, 123.2, 143.6], "iao_charge": 1.57}, {"atom": "Ga9", "bonds_angstrom": {"O128": 1.843, "O93": 1.882, "O89": 2.05, "O92": 2.069, "O96": 2.072}, "iao_charge": 1.06, "iao_charge_in_the_clean_stack": 1.07}, {"atom": "O97", "bonds_angstrom": {"Al165": 1.808, "Al170": 1.832, "Al187": 1.842}, "bond_angles_degrees": [106.6, 113.6, 117.3], "iao_charge": -0.89, "iao_charge_in_the_clean_stack": -0.84}, {"atom": "In22", "bonds_angstrom": {"O231": 2.038, "O203": 2.071, "O131": 2.137, "O64": 2.198, "O77": 2.227}, "iao_charge": 1.25, "iao_charge_in_the_clean_stack": 1.23}, {"atom": "O65", "bonds_angstrom": {"Ga19": 1.817, "Zn46": 1.962, "In35": 2.305}, "bond_angles_degrees": [98.6, 121.3, 140.1], "iao_charge": -0.97, "iao_charge_in_the_clean_stack": -0.95}, {"atom": "In39", "bonds_angstrom": {"O218": 2.045, "O102": 2.055, "O70": 2.09, "O261": 2.198, "O117": 2.376}, "iao_charge": 1.25, "iao_charge_in_the_clean_stack": 1.25}, {"atom": "O72", "bonds_angstrom": {"Ga1": 1.839, "Ga2": 1.865, "In21": 2.366}, "bond_angles_degrees": [111.4, 115.4, 117.5], "iao_charge": -0.8, "iao_charge_in_the_clean_stack": -0.8}, {"atom": "O124", "bonds_angstrom": {"Al173": 1.719, "Al190": 1.82, "Al144": 1.932}, "bond_angles_degrees": [91.9, 97.8, 125.3], "iao_charge": -0.91, "iao_charge_in_the_clean_stack": -0.91}], "new_bonds_angstrom": {"Ga9–O96": 2.07, "In21–O72": 2.37, "In39–O117": 2.38, "O107–Zn271": 1.94, "O124–Al144": 1.93, "Al162–O239": 1.89, "Al190–O211": 1.94, "O212–Zn271": 1.93, "O220–Zn271": 2.17, "O251–Zn271": 1.9}, "broken_bonds_angstrom": {"Ga9–O97": 2.69, "In22–O65": 2.77, "In39–O72": 3.13, "O124–Al152": 2.6, "Al145–O211": 2.68, "Al162–O212": 2.83, "Al165–O251": 2.75}, "largest_move_of_a_host_atom_angstrom": {"within 5 Å": 0.93, "beyond": 0.48}, "included_correction_for_periodic_images_eV": 0.31, "near_atoms_angstrom": {"Zn271": [0.0, 0.0, 0.0], "O251": [-1.21, -0.32, 1.43], "O212": [-0.22, 1.92, 0.1], "O107": [1.88, -0.02, -0.49], "O220": [-0.2, -1.12, -1.84], "O201": [1.0, -2.46, 0.4], "Al188": [1.42, -0.33, -2.36], "Al167": [0.05, -2.74, -1.03], "Al165": [-0.56, 2.34, 1.72], "O228": [0.93, 1.53, -2.36], "Al156": [-0.07, 2.8, -1.43], "Al144": [2.99, 0.69, 0.8], "Al187": [-0.63, -0.38, 3.1], "Al190": [2.65, -1.81, -0.16], "Al159": [-2.97, -0.61, 1.11], "O269": [2.02, 1.93, 1.69], "O234": [-1.49, -2.9, -0.27], "O124": [2.72, -1.09, 1.51], "O97": [-0.07, 1.38, 3.17], "Al170": [1.71, 1.69, 3.42], "O92": [-1.85, -0.22, 4.38], "Al173": [4.09, -1.12, 2.55], "O89": [-2.74, 2.52, 4.44], "Ga9": [-1.37, 1.44, 5.52], "Zn46": [-2.54, -1.99, 5.54], "O128": [-0.35, 0.35, 6.61], "O93": [-0.45, 3.0, 6.01], "O96": [-3.3, 0.95, 6.09], "O77": [-0.63, -2.68, 7.42], "O65": [-3.74, -1.94, 7.1], "Ga19": [-3.6, -0.16, 7.48], "O117": [0.58, -1.17, -8.27], "O131": [-2.28, -0.26, 8.74], "In22": [-1.95, -2.33, 9.17], "O70": [-1.52, -0.46, -10.12], "O102": [0.24, -3.83, -9.55], "In35": [-5.14, -3.32, 8.3], "O231": [-3.37, -3.79, 9.25], "In39": [-0.12, -1.99, -10.39], "O203": [-0.63, -3.12, 10.56], "O64": [-2.82, -1.31, 10.92], "O218": [1.47, -1.12, -11.34], "Ga2": [0.5, -5.26, -10.74], "O261": [-1.01, -1.78, -12.39], "In21": [-0.71, -4.98, 11.53], "O72": [0.7, -4.3, -12.33], "Ga1": [2.41, -3.97, 12.72]}}, "higher_forms_without_the_electronic_search": {"r²SCAN": [{"eV_higher": 0.03, "net_spin_moment_mu_B": 0, "new_bonds_angstrom": {"Ga9–O96": 2.11, "In39–O117": 2.37, "O107–Zn271": 1.95, "Al162–O239": 1.91, "Al190–O211": 1.93, "O212–Zn271": 1.94, "O220–Zn271": 2.16, "O251–Zn271": 1.89}, "broken_bonds_angstrom": {"Ga9–O97": 2.67, "In39–O72": 3.09, "Al145–O211": 2.73, "Al162–O212": 2.83, "Al165–O251": 2.76}}, {"eV_higher": 0.47, "net_spin_moment_mu_B": 0, "new_bonds_angstrom": {"Ga9–O96": 2.11, "O82–Al176": 2.14, "O107–Zn271": 1.97, "O212–Zn271": 1.99, "O220–Zn271": 2.24, "O251–Zn271": 1.93}, "broken_bonds_angstrom": {"Ga9–O97": 2.7, "O82–Al149": 2.65, "Al162–O212": 2.61, "Al165–O251": 2.72}}]}}], "charges_tried_and_not_held": {"HSE06": {"+1": "an electron lay in the stack's own empty states, wholly or in part"}, "r²SCAN": {"+1": "an electron lay in the stack's own empty states, wholly or in part", "0": "an electron lay in the stack's own empty states, wholly or in part"}}, "agreement_of_the_functionals": {"formation_energies_of_one_sign": "1 of 1"}, "run_times": ["r²SCAN relaxation in our DFT code (270 atoms): 71 s on 16 vCPUs (AMD EPYC).", "search of the defect's forms with the learned potential PET-MAD, 2 runs (271 atoms): 431 to 446 s each on 16 vCPUs (AMD EPYC).", "r²SCAN single point with a search for lower states in our DFT code (270 atoms): 135 s on 16 vCPUs (AMD EPYC).", "r²SCAN rough single points on the proposed forms in our DFT code, 4 runs (271 atoms): 118 to 171 s each on 16 vCPUs (AMD EPYC 9755).", "r²SCAN relaxation in our DFT code, 10 runs (270 to 271 atoms): 13 to 23 s each on one H100.", "relaxations with a learned potential, and not DFT, 2 runs (271 atoms): 10 to 21 s each on one shared H100.", "r²SCAN single point with a search for lower states in our DFT code, 2 runs (271 atoms): 13 to 16 s each on one H100.", "HSE06 relaxation in our DFT code (270 atoms): 19 s on one H200.", "HSE06 single point with a search for lower states in our DFT code (270 atoms): 35 s on one H200.", "HSE06 relaxation in our DFT code, 3 runs (271 to 541 atoms): 17 to 63 s each on one H100.", "HSE06 single point with a search for lower states in our DFT code (271 atoms): 41 s on one H100.", "HISS single point with a search for lower states in our DFT code, 2 runs (270 to 271 atoms): 62 to 63 s each on one H100.", "TASK single point with a search for lower states in our DFT code (271 atoms): 15 s on one H100.", "TASK single point with a search for lower states in our DFT code (270 atoms): 129 s on 16 vCPUs (AMD EPYC).", "HSE06 relaxation in our DFT code (540 atoms): 555 s on 60 vCPUs (Intel Xeon)."]}